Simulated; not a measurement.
{"formula": "BaSr4In5", "space_group": "P4/mmm", "property": "magnetic moments under pressure", "method": {"name": "r²SCAN, from cells of slightly less and more volume with the shape and atoms relaxed, at 0 K", "program": "dft", "known_error": "In our tests of r²SCAN on three strongly magnetic metals, the net moment's fall with pressure was within 12% of the measured one in two of them, but three times too small in YFe₂, and in 29 crystals whose d ln m/d ln V was 1 or more, another meta-GGA found no magnetic order in half, and typically differed by a factor of two in the rest."}, "caution": "The crystal's structure or ground state is in some doubt; see the notes after the results.", "values": {"log_moment_slope_with_log_volume": 5.31, "hydrostatic_bulk_modulus_GPa": 25.5}, "structure": {"cell": {"a": 4.11, "c": 20.587}, "sites": [["Ba", "1a", 0, 0, 0], ["Sr", "2g", 0, 0, 0.2063], ["Sr", "2g", 0, 0, 0.4016], ["In", "1d", 0.5, 0.5, 0.5], ["In", "2h", 0.5, 0.5, 0.1114], ["In", "2h", 0.5, 0.5, 0.3028]], "relaxed_in": "r²SCAN", "starting_structure": "a calculated one from the Alexandria database"}, "ground_state": {"method": "r²SCAN", "program": "dft", "energy_above_hull_meV_per_atom": 28, "magnetic_order": "antiferromagnetic"}, "notes_on_the_results": {"notes": ["With 2% less and more volume (steps of 0.02 in ln V), and the shape and atoms relaxed, in the same magnetic order, the pressure changes by +0.54 and −0.48 GPa, which is a bulk modulus of 25.5 GPa. Each 1% of volume changes a by 0.35% and c by 0.30%.", "The integral of the spin density's size, which is 0.29 μB per atom, changes by −10.16% when squeezed and by +11.08% when stretched, so d ln m/d ln V is 5.31.", "The remaining notes are on the crystal's structure and ground state.", "Only some starts reach its moments, and DFT often gives such a metal moments that the real one lacks, so this one's may not be real."]}, "run_times": {"this_property": ["r²SCAN relaxation in a fixed cell, 5 runs (20 atoms, 144 k-points, spin-polarised): from 31 s (1 step) to 2.8 min (3 steps) on 16 vCPUs, summing to 6.9 min."]}}